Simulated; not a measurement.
{"formula": "ScMgPdSn", "space_group": "F-43m", "property": "optical response and colour of a metal", "method": {"name": "r²SCAN", "program": "dft", "known_error": "In our tests on 21 metals, its reflectance near 633 nm missed the measured one by 4 percentage points in the median, but by 19 to 28 in copper, TiN and AuAl₂, and in an earlier test by 38 in VN."}, "notes": ["The spectrum is that of independent particles, without local fields or spin–orbit coupling. The free electrons' damping isn't calculated, but taken as 0.1 eV. The transitions between bands are smeared by 0.1 eV, and their lifetimes, which would smooth peaks and dips, are left out.", "A reflectance is a flat surface's at normal incidence, and the colour is that of its mirror reflection in daylight. They and ε are means over polarisations. The film is free-standing and has that mean ε, and the sunlight is AM1.5G. The sphere is far smaller than the wavelength, and a value for a range is a mean over photon energy. The dip is the lowest clear local minimum from 390 to 750 nm, and its place is only rough.", "The lowest plasmon is taken as the first energy at which ε₁ rises through zero with an ε₂ under 2, or under 5 if that zero is sharp. The strongest peak of energy loss can lie far higher. Over 8 eV ε₁ often grazes zero, so the plasmon can be many eV wide, and another zero could have counted. Its energy hasn't been tested against measurement."], "values": {"unscreened_plasma_energy_of_free_electrons_eV": 4.97, "lowest_plasmon_eV": 12.82, "interband_onset_eV": null, "reflectance_percent": {"450 nm": 42, "550 nm": 34, "633 nm": 48, "650 nm": 51}, "permittivity_at_633_nm": {"ε1": -2.4, "ε2": 9.5}, "dip_in_reflectance": {"wavelength_nm": 520, "reflectance_percent": 33}, "interband_ε2": {"0.5 eV": 20, "0.75 eV": 30, "1 eV": 44, "1.25 eV": 24, "1.5 eV": 15, "2 eV": 8.9, "3 eV": 16, "5 eV": 11}, "plasmonic_quality_−ε1/ε2_at_633_nm": 0.25, "colour_CIELAB": {"L*": 68, "a*": 12, "b*": -6, "C*": 14}, "sunlight_absorbed_by_an_opaque_piece_percent": 44, "daylight_through_a_10_nm_film_percent": 44, "absorption_of_a_small_sphere_in_water_um2_per_um3": {"400 to 700 nm": 17, "700 to 1350 nm": 6.6}, "mean_interband_ε2_from_800_to_2500_nm": 28}, "structure": {"cell": {"a": 6.764}, "sites": [["Sc", "4a", 0, 0, 0], ["Mg", "4b", 0.5, 0.5, 0.5], ["Pd", "4c", 0.25, 0.25, 0.25], ["Sn", "4d", 0.75, 0.75, 0.75]], "relaxed_in": "r²SCAN", "starting_structure": "a calculated one from the Alexandria database"}, "ground_state": {"method": "r²SCAN", "program": "dft", "energy_above_hull_meV_per_atom": 95, "magnetic_order": "none"}, "notes_on_the_results": {"notes": ["The mean ε₁ first rises through zero at 2.10 eV, but with an ε₂ of 8.8 that is too damped to count as a plasmon. The lowest zero that is sharp, or has little loss, is the plasmon at 12.82 eV.", "Up to 8 eV, the mean ε₂ of the transitions between bands has local peaks of 44 at 1.0 eV and 15 at 3.0 eV. It is already over 1 at 0.3 eV, the lowest energy that is looked at, so no onset is given. A clear window, in which it stays under 1 just above the plasmon, is looked for only where the plasmon lies under 5 eV.", "Between 0.5 and 5 eV, a small sphere of it in water absorbs with its most prominent peak at 2.03 eV, where its cross-section for each volume is 22 μm² per μm³ and ε is −1.1 + 9.0i. By 5 eV that cross-section has risen further, to 49. The sphere's plasmon needs ε₁ near −3.5 and a small ε₂."]}, "run_times": {"this_property": ["r²SCAN single point with independent-particle optics (4 atoms, 9×9×9 k-mesh, 61 bands, k·p interpolation between the k-points): 26 s on 4 vCPUs (Intel Xeon)."]}}